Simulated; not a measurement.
{"material": "amorphous Co₉₀Zr₁₀", "nominal_atomic_percent": {"Co": 90.0, "Zr": 10.0}, "how_its_cells_were_made": "The learned potential PET-OMat-S 1.0 cooled 4 melts of about 100 atoms (starting temperature 1700 to 1800 K) at 13 to 43 K/ps, with its pressure corrected to DFT's, to 45% of their starting temperature, and then to 300 K in a few ps. VASP, in r²SCAN at one k-point, with collinear spin from a ferromagnetic start, then relaxed each glass's atoms and volume at 0 K. So fast a quench leaves more disorder than a real glass has, and the composition may really crystallise or unmix.", "cell": "Number 4 of 4. One cell's values scatter about the glass's.", "atoms_in_the_cell": {"Co": 90, "Zr": 10}, "structure": {"method": "A learned potential's quench, relaxed in r²SCAN by VASP.", "cubic_cell_side_angstrom": 10.634, "positions_angstrom": {"Co": [[10.45, 9.79, 5.89], [7.95, 7.23, 5.27], [5.76, 5.74, 8.37], [3.21, 10.28, 7.3], [9.43, 0.36, 7.85], [6.38, 8.88, 4.71], [0.16, 9.42, 3.52], [3.49, 1.07, 5.43], [5.56, 1.99, 5.47], [9.66, 2.03, 0.63], [6.98, 4.94, 1.9], [10.03, 3.13, 4.83], [5.55, 4.21, 4.86], [5.61, 1.49, 10.07], [0.03, 1.89, 9.22], [4.32, 2.49, 3.52], [9.11, 8.91, 1.93], [9.05, 6.17, 1.65], [3.47, 7.9, 0.54], [2.73, 9.32, 2.72], [1.31, 10.34, 8.73], [5.58, 7.83, 9.83], [2.21, 6.34, 6.03], [5.89, 1.17, 2.09], [1.36, 7.76, 4.43], [1.56, 8.65, 6.91], [4.69, 10.63, 3.72], [1.94, 6.02, 9.93], [4.89, 8.44, 2.77], [5.7, 6.5, 4.24], [1.94, 2.81, 4.58], [10.13, 4.69, 8.66], [1.28, 8.25, 9.62], [6.03, 7.73, 6.85], [1.54, 3.55, 8.67], [2.9, 5.56, 1.43], [3.19, 6.8, 3.3], [2.86, 3.69, 10.57], [3.24, 4.73, 4.56], [8.04, 9.47, 6.57], [2.45, 1.04, 3.02], [9.07, 1.05, 5.65], [1.09, 4.32, 6.43], [6.8, 2.98, 3.33], [2.28, 10.06, 0.4], [4.39, 3.34, 8.97], [6.95, 5.44, 6.26], [2.62, 3.41, 2.28], [7.12, 6.12, 10.47], [7.03, 0.52, 4.66], [4.76, 4.82, 2.75], [3.48, 3.29, 6.51], [4.99, 3.29, 1.07], [0.71, 6.5, 7.92], [7.76, 3.17, 5.52], [4.45, 5.55, 10.27], [7.32, 7.36, 2.8], [9.66, 7.24, 3.64], [9.4, 5.1, 6.25], [8.15, 1.94, 9.39], [8.65, 4.36, 10.48], [7.86, 4.11, 8.07], [0.46, 2.55, 2.59], [8.64, 9.31, 4.32], [5.78, 3.58, 7.21], [2.0, 10.09, 4.9], [3.12, 5.12, 8.05], [7.26, 1.51, 7.19], [2.86, 1.49, 9.24], [5.34, 6.68, 1.47], [8.14, 5.16, 4.06], [7.36, 2.65, 0.97], [6.41, 3.9, 9.88], [9.05, 3.77, 2.38], [5.23, 9.76, 0.82], [4.77, 1.37, 7.74], [9.6, 2.8, 7.28], [1.46, 1.81, 0.5], [10.09, 8.73, 8.04], [4.54, 5.8, 6.32], [0.33, 0.98, 4.28], [10.22, 7.37, 5.99], [9.92, 6.89, 10.17], [7.44, 8.36, 0.48], [7.54, 0.26, 0.57], [0.55, 0.14, 1.83], [4.06, 10.07, 9.48], [6.9, 9.69, 2.56], [5.57, 10.3, 6.39], [3.77, 1.25, 1.04]], "Zr": [[3.89, 8.38, 5.31], [1.22, 1.48, 6.78], [6.76, 10.0, 8.85], [8.25, 6.96, 8.15], [0.41, 4.43, 0.64], [0.94, 7.64, 1.59], [0.62, 5.21, 3.78], [8.78, 1.03, 2.82], [3.56, 7.65, 8.34], [9.85, 10.0, 10.37]]}}, "density": {"method": "The volume that VASP's r²SCAN gave after the learned potential's quench.", "known_error": "Against 31 measured amorphous metals it was 3% high on average, and its root-mean-square error in a change was 9%.", "g_per_cm3": 8.58}}